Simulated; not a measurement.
{"formula": "CaPdPt", "space_group": "Imma", "property": "optical response and colour of a metal", "method": {"name": "r²SCAN", "program": "dft", "known_error": "In our tests on 21 metals, its reflectance near 633 nm missed the measured one by 4 percentage points in the median, but by 19 to 28 in copper, TiN and AuAl₂, and in an earlier test by 38 in VN."}, "notes": ["The spectrum is that of independent particles, without local fields or spin–orbit coupling. The free electrons' damping isn't calculated, but taken as 0.1 eV. The transitions between bands are smeared by 0.1 eV, and their lifetimes, which would smooth peaks and dips, are left out.", "A reflectance is a flat surface's at normal incidence, and the colour is that of its mirror reflection in daylight. They and ε are means over polarisations. The film is free-standing and has that mean ε, and the sunlight is AM1.5G. The sphere is far smaller than the wavelength, and a value for a range is a mean over photon energy.", "The lowest plasmon is taken as the first energy at which ε₁ rises through zero with an ε₂ under 2, or under 5 if that zero is sharp. The strongest peak of energy loss can lie far higher. Over 8 eV ε₁ often grazes zero, so the plasmon can be many eV wide, and another zero could have counted. Its energy hasn't been tested against measurement."], "values": {"unscreened_plasma_energy_of_free_electrons_eV": 4.38, "least_unscreened_plasma_energy_over_polarisations_eV": 3.83, "polarisation_of_plasmon_and_onset": "along a", "lowest_plasmon_eV": 9.23, "interband_onset_eV": null, "reflectance_percent": {"450 nm": 50, "550 nm": 55, "633 nm": 65, "650 nm": 66}, "permittivity_at_633_nm": {"ε1": -9.4, "ε2": 15}, "interband_ε2": {"0.5 eV": 56, "0.75 eV": 37, "1 eV": 25, "1.25 eV": 31, "1.5 eV": 33, "2 eV": 14, "3 eV": 11, "5 eV": 4.7}, "plasmonic_quality_−ε1/ε2_at_633_nm": 0.63, "colour_CIELAB": {"L*": 80, "a*": 4, "b*": 6, "C*": 8}, "sunlight_absorbed_by_an_opaque_piece_percent": 38, "daylight_through_a_10_nm_film_percent": 32, "width_of_hyperbolic_range_eV": 0.0, "absorption_of_a_small_sphere_in_water_um2_per_um3": {"400 to 700 nm": 21, "700 to 1350 nm": 4.5}, "mean_interband_ε2_from_800_to_2500_nm": 34}, "structure": {"cell": {"a": 5.403, "b": 5.415, "c": 7.668}, "sites": [["Ca", "4e", 0, 0.25, 0.6235], ["Pd", "4a", 0, 0, 0], ["Pt", "4c", 0.25, 0.25, 0.25]], "relaxed_in": "r²SCAN", "starting_structure": "a calculated one from the Open Quantum Materials Database"}, "ground_state": {"method": "r²SCAN", "program": "dft", "energy_above_hull_meV_per_atom": 0, "magnetic_order": "none"}, "notes_on_the_results": {"notes": ["The free electrons' plasma energy is 4.38 eV (4.9 along a, 3.8 along b and 4.3 along c). The plasmon is given for light polarised along a, where the crystal conducts best. With the transitions between bands, the lowest plasmon lies at 9.23 eV, where that polarisation's ε₁ rises through zero and ε₂, with the free electrons' part, is 1.6.", "Up to 8 eV, the mean ε₂ of the transitions between bands has a local peak of 35 at 1.4 eV. For light polarised along a, the ε₂ of the transitions between bands is already over 1 at 0.3 eV, the lowest energy that is looked at, so no onset is given. A clear window, in which it stays under 1 just above the plasmon, is looked for only where the plasmon lies under 5 eV.", "At 633 nm, depending on the polarisation, it reflects 68% along a, 62% along b and 64% along c, a contrast of 6 points.", "The absorption of a small sphere of it in water has no strong, clear peak between 0.5 and 5 eV, but rises to 95 μm² per μm³ by 5 eV. The sphere's plasmon needs ε₁ near −3.5 and a small ε₂.", "From 5.53 eV to 6.37 eV, ε₁ is negative for one polarisation and positive for another, and that is the widest of several such stretches. But to count as hyperbolic it has to be larger in size than ε₂ in both, and no such range is 0.05 eV wide. Within that stretch it comes nearest at 5.80 eV, where ε is −0.91 + 4.3i along a, 0.34 + 4.5i along b and −0.12 + 4.5i along c."]}, "run_times": {"this_property": ["r²SCAN single point with independent-particle optics (6 atoms, 8×8×8 k-mesh, 64 empty bands, k·p interpolation between the k-points): 9.2 min on 4 vCPUs (AMD EPYC)."]}}